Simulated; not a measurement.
{"formula": "MgCo4Al8", "space_group": "I4/mmm", "property": "relaxed structure and formation energy", "method": {"name": "r²SCAN", "program": "dft", "known_error": "On magnetic metals in our tests, it missed measured formation enthalpies by 0.08 eV per atom and volumes by 2% on average. Its competing phases and elements may have used any of our builds. Put on one zero, their energies agreed within 0.13 meV per atom in nine of ten, but about one magnetic run in fifty ended in another state."}, "notes": ["A learned potential took the relaxation's first steps, and DFT finished it. No distortion of lower symmetry was looked for, except any that an order of spins or orbitals brings, so the crystal may be unstable against one.", "The hull is built from a list of measured and predicted phases of these elements, in the same method. Most of those were relaxed by a learned potential and then loosely by DFT, which in a few left the potential's cell as it was.", "In our tests the cohesive energies of 22 transition metals missed by 0.4 eV per atom on average, and a compound carries its elements' errors in proportion.", "The states at the Fermi level are averaged over about 0.1 eV.", "A label such as Al1 counts that element's sites, in the structure's order.", "The formation energy is relative to hcp Mg, ferromagnetic fcc Co (lower in r²SCAN than its usual form) and fcc Al.", "Our list of phases has no other structure of this formula, so none was compared.", "r²SCAN puts the magnetic metals Cr, Fe and Co too low in energy beside many of their compounds, so one that has been made can seem unstable, most of all where that element is among its competing phases. In our tests, the formation energies of CoSb, Co₂P, Zr₂Co, HfCo₂, FeGe, FeSi and Cr₃Si lay about 0.1 to 0.2 eV per atom above measured ones, but those of Pt's alloys with Cr or Fe (CrPt₃, FePt, FePt₃ and Fe₃Pt) lay about as far below.", "r²SCAN can give a metal moments that are too large, or that the real one lacks, and can choose the wrong order."], "caution": "Some of these results are doubtful; see the notes after them.", "structure": {"cell": {"a": 8.393, "c": 5.052}, "sites": [["Mg", "2a", 0, 0, 0], ["Co", "8f", 0.25, 0.25, 0.25], ["Al", "8i", 0.3349, 0, 0], ["Al", "8j", 0.2751, 0.5, 0]], "relaxed_in": "r²SCAN", "before_relaxation": {"source": "a guess, made by putting other elements into a known structure and scaling its cell", "space_group": "I4/mmm", "cell": {"a": 8.447, "c": 5.062}, "sites": [["Mg", "2a", 0, 0, 0], ["Co", "8f", 0.25, 0.25, 0.25], ["Al", "8i", 0.3405, 0, 0], ["Al", "8j", 0.2776, 0.5, 0]]}}, "values": {"formation_energy_eV_per_atom": -0.311, "energy_above_hull_meV_per_atom": 92, "cohesive_energy_eV_per_atom": 4.11, "band_gap_eV": 0.0, "states_at_fermi_level_per_eV_per_atom": 0.43, "unenhanced_sommerfeld_coefficient_mJ_per_K2_per_mol_of_atoms": 1.02, "density_g_per_cm3": 4.44, "volume_Å3_per_atom": 13.69, "magnetic_order": "ferromagnetic", "kind_of_order_is_decided_in_this_method": true, "net_moment_μB_per_formula_unit": 1.58, "dimensions_of_bonding": 3, "is_polar": false, "nearest_neighbours_Å": {"Co–Al": 2.46, "Mg–Al": 2.81}, "neighbours": {"Mg": "12 Al (4 at 2.81 and 8 at 3.15 Å) and 8 Co at 3.22 Å", "Co": "8 Al (4 at 2.46 and 4 at 2.55 Å), 2 Co at 2.53 Å and 2 Mg at 3.22 Å [distorted icosahedron]", "Al1": "4 Co at 2.55 Å, 9 Al (4 at 2.69, 1 at 2.77 and 4 at 3.20 Å) and 1 Mg at 2.81 Å", "Al2": "4 Co at 2.46 Å, 6 Al (2 at 2.67 and 4 at 2.69 Å) and 2 Mg at 3.15 Å [distorted icosahedron]"}, "lowest_mixture_of_other_formulas": [{"formula": "Co2Al5", "space_group": "P6_3/mmc", "share_of_atoms": 0.718, "formation_energy_eV_per_atom": -0.408, "structure_is_from": "the Materials Project"}, {"formula": "CoAl", "space_group": "Pm-3m", "share_of_atoms": 0.205, "formation_energy_eV_per_atom": -0.537, "structure_is_from": "the Materials Project"}, {"formula": "Mg", "share_of_atoms": 0.077}], "energy_above_that_mixture_meV_per_atom": 92}, "notes_on_the_results": {"notes": ["In its magnetic order, a distortion strains the crystal by up to 0.2% and shifts atoms by up to 0.02 Å, which is averaged out in the structure that is given."]}, "run_times": {"relaxation_and_ground_state": ["The learned potential PET-OMat, first guess at the structure, which DFT may not use (13 atoms): 11 s on 4 vCPUs (AMD EPYC).", "r²SCAN single point, 10 runs (13 atoms): from 6 s (180 k-points, light settings) to 19 s (180 k-points, spin-polarised, light settings) on 4 vCPUs (AMD EPYC), summing to 2.2 min.", "r²SCAN single point, 22 runs (spin-polarised): from 7 s (13 atoms, 240 k-points, light settings) to 77 s (26 atoms, 128 k-points, light settings) on 16 vCPUs (AMD EPYC), summing to 8.4 min.", "r²SCAN relaxation, 14 runs: from 10 s (13 atoms, 256 k-points, 6 steps) to 2.0 min (26 atoms, 140 k-points, spin-polarised, 6 steps) on 16 vCPUs (AMD EPYC), summing to 10 min.", "r²SCAN single point (26 atoms, 120 k-points, spin-polarised, light settings): 28 s on 16 vCPUs (AMD EPYC).", "r²SCAN single point with band energies (13 atoms, 640 k-points, bands at 223 k-points, spin-polarised): 23 s on 16 vCPUs (AMD EPYC).", "Together these used 5.4 vCPU-hours."]}}